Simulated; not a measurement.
{"formula": "SbO2", "space_group": "C2/c", "property": "point defect", "of": {"defect": "Sb vacancy", "site": ["Sb", "4e", 0, 0.2124, 0.25]}, "method": {"name": "r²SCAN supercell at one k-point, searched from several starting structures in PBEsol, corrected for its size, and set against HSE06's band edges", "program": "VASP 6.6.1, with our DFT code for the band edges and the permittivity, and pydefect 0.10.1 for the correction", "known_error": "This sort of defect wasn't checked systematically, but donors' levels deeper than 0.1 eV were 0.4 eV from measured ones on average, and anion vacancies' 0.6 eV, and localised holes were up to 0.8 eV too deep; formation energies were 0.5 eV off for Schottky and Frenkel pairs, nearly all in halides, and a like calculation of neutral oxygen vacancies was 0.8 eV off."}, "notes": ["Charges from +3 to −3 were calculated, in a supercell of 72 atoms whose images lie 10.2 Å apart. There, at one mean-value k-point, away from Γ, VASP relaxed 23 defect structures with PBEsol, and then, with r²SCAN, the best at each charge that the defect held. A relaxation stops, often at its first step in the second functional, once it is predicted to gain under 4 meV more in the first or 8 meV in the second, and that gain is counted. One that runs out of steps may have up to 50 meV left. The size correction (after Kumagai and Oba) uses a static permittivity of 12 to 31 by axis.", "The remaining notes are on the crystal's structure and ground state.", "The gap in r²SCAN is typically 20 to 30% too narrow, by our tests."], "caution": "Some of these results are doubtful; see the notes after them.", "structure": {"cell": {"a": 12.127, "b": 4.864, "c": 5.406, "beta": 104.21}, "sites": [["Sb", "4c", 0.25, 0.25, 0], ["Sb", "4e", 0, 0.2124, 0.25], ["O", "8f", 0.0938, 0.0876, 0.9657], ["O", "8f", 0.1924, 0.4483, 0.6761]], "relaxed_in": "r²SCAN", "starting_structure": "a measured one from the Crystallography Open Database"}, "values": {"host_band_gap_eV": 3.51, "stable_charges": null, "transition_levels": [{"charges": "-1/-2", "above_valence_band_eV": null, "below_conduction_band_eV": null}, {"charges": "-2/-3", "above_valence_band_eV": 1.45, "below_conduction_band_eV": 2.06, "kind": "hole localised at the defect"}], "formation_energy_with_fermi_level_at_valence_band_top_eV": {"-1": null, "-2": 6.12, "-3": 7.57}, "formation_energy_with_fermi_level_in_mid_gap_eV": 2.3, "growth_for_these_energies": {"favours_the_defect": "most", "chemical_potentials_from_elements_at_0_K_eV": {"Sb": -2.3}, "in_equilibrium_with": ["O₂ gas at 1000 K and 1 bar"]}, "opposite_growth": {"chemical_potentials_from_elements_at_0_K_eV": {"Sb": -0.57}, "in_equilibrium_with": ["solid Sb₂O₃ from the Materials Project"], "adds_to_formation_energy_eV": 1.72}, "unpaired_electrons": {"-2": 1, "-3": 0}}, "ground_state": {"method": "r²SCAN", "program": "our DFT code", "energy_above_hull_meV_per_atom": 0, "magnetic_order": "none"}, "notes_on_the_results": {"notes": ["Aligned by the mean electrostatic potential, HSE06's valence-band top lies 0.49 eV below r²SCAN's, and its conduction-band bottom 0.28 eV above r²SCAN's, whose gap is 2.73 eV with the supercell's settings. These values leave out spin–orbit coupling, which hardly changes the ground state's gap. Unless it is said below, a deep level stays put while those edges move, so its depth changes by that edge's shift.", "At the level (−2/−3) the hole is localised on and around one Sb (one with 4 O neighbours). Its energy is taken from the orbital that it empties, in the distorted cell with that orbital filled, since r²SCAN would spread it out, and moves with the valence-band top from r²SCAN to HSE06. In our tests holes that spread this far over their neighbours came out 0.2 to 0.3 eV too deep in a cell of the usual size.", "At a charge of +1, one O atom nearby moves 2.1 Å, into the empty site, and then has 2 O at 1.45 to 1.49 Å. At a charge of −3, its 4 nearest O (at first 2.03 to 2.21 Å away) move about 0.05 Å outwards. At a charge of −2 the defect has the localised hole. 33% of its orbital is on one Sb, with 44% in all on three O nearby. The Sb's 4 bonds to O, of 1.93 to 2.50 Å, shorten by between 0.02 and 0.22 Å. The Sb moves 0.20 Å relative to those neighbours.", "The following capture's numbers are only for information, and aren't settled, since the carrier is loosely trapped, and in GaN such a one's emission came out 0.8 eV too low. At a charge of −2 the defect can capture an electron from the conduction-band bottom, which frees 2.06 eV. The atoms then move, by 2.7 amu^½ Å in mass-weighted distance, and give 0.84 eV to phonons, so the emission peaks at 1.22 eV. Of that relaxation, 0.30 eV is the correction for the cell's size, mostly for the ions' polarisation beyond it. The motion and its forces are only those within the cell. By the forces that set off that motion, the phonons' mean energy is 63 meV, and so the Huang–Rhys factor is 13. That makes the band 0.54 eV wide at half its height in the cold, and 0.59 eV at 300 K. The two states' parabolas cross 0.45 eV up, which is the classical barrier to capture without light. Any error in HSE06's gap passes into these energies.", "It didn't settle on every site, so a lower one may have been missed.", "These further numbers aren't settled. A state at a charge of −1 isn't counted, since this method can't put a further, loosely held hole on the same footing as the trapped first one. If it is counted, then by r²SCAN's own states, at +2, +1, 0, −1, −2 and −3, without the trapped one, (0/−1) lies 1.71 eV inside the valence band, (+1/−1) lies 0.23 eV above the valence-band top and (−1/−2) lies 1.09 eV above the valence-band top.", "A separate search, for the crystal's doping limits, found this defect lower, with a formation energy at the valence-band top of 5.26 eV at a charge of −1, though perhaps on another site. So a stable charge or a level may be missing or wrong here. By this method a hole also traps itself in the perfect crystal, by 0.31 eV, so no more than the rest of its depth binds it to the defect. Whether a charge more positive than −1 is stable isn't known, since that turns on an energy that this method can't give.", "These numbers aren't settled, and are only for information. The charges that came out stable are +1, −2 and −3. With the Fermi level at the valence-band top, the formation energy came out at 4.81 eV at a charge of +1 and 5.88 eV or less at −1. A bound isn't a run's energy, but that of the next charge with a weakly bound carrier added. Counted from the valence-band top, the runs put the level (+1/−2) at 0.43 eV.", "O₂ is taken as no richer than at 1000 K and 1 bar, and all else is at 0 K. With the Fermi level less than 0.99 eV below the conduction-band bottom its energy is below zero, so it would form until it had pushed the Fermi level back.", "The size correction reaches 2.2 eV, so the energy at a charge of −3 is less sure. Only the nearest neighbours are listed, so longer bonds may be left out. HSE06 often makes so wide a gap too narrow, by a few tenths of an eV or, in the widest, by over 2 eV, so levels may lie further from one edge or both than is given, and one just inside the true gap may be missed. The edges' error also passes into the formation energies of charged states, and of those with a shallow or localised carrier."]}, "run_times": {"this_property": ["Our DFT code, r²SCAN single point (12 atoms, 60 k-points): 4 s on 4 vCPUs (AMD EPYC).", "Our DFT code, HSE06 single point with band energies (12 atoms, 60 k-points, bands at 3 k-points): 2.5 min on 16 vCPUs (Intel Xeon).", "Our DFT code, r²SCAN single point with band energies (12 atoms, 120 k-points, bands at 4 k-points): 8 s on 4 vCPUs (AMD EPYC).", "Our DFT code, r²SCAN DFPT Γ-point phonons, permittivity and Born charges with their ground state (12 atoms, 100 k-points, further k-points of its own for the field's response): 26 s on 16 vCPUs (AMD EPYC).", "pydefect, finite-size charge corrections, 33 runs: 1 to 3 s each on 4 vCPUs (AMD EPYC), summing to 47 s.", "Its runs, timed or not, include those on the perfect crystal, and any on an element, but not those behind its hull of competing phases."]}}